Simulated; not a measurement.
{"formula": "Cu3SbSe3", "space_group": "Pnma", "property": "point defect", "of": {"defect": "interstitial H"}, "method": {"name": "r²SCAN supercell at one k-point, searched from several starting structures in PBEsol, corrected for its size, and set against HSE06's band edges", "program": "VASP 6.6.1, with our DFT code for the band edges and the permittivity, and pydefect 0.10.1 for the correction", "known_error": "Hydrogen's levels were 0.07 eV from measured ones on average in eight semiconductors; formation energies were 0.5 eV off for Schottky and Frenkel pairs, nearly all in halides, and a like calculation of neutral oxygen vacancies was 0.8 eV off."}, "notes": ["Charges from +1 to −1 were calculated, in a supercell of 56 atoms whose images lie 10.5 Å apart. There, at one mean-value k-point, away from Γ, VASP relaxed 13 defect structures with PBEsol, and then, with r²SCAN, the best at each charge that the defect held. A relaxation stops, often at its first step in the second functional, once it is predicted to gain under 4 meV more in the first or 8 meV in the second, and that gain is counted. One that runs out of steps may have up to 50 meV left. The size correction (after Kumagai and Oba) uses a static permittivity of 12.2 to 18.9 by axis.", "H₂ is taken as no richer than at 1000 K and 1 bar, and all else is at 0 K.", "Only its likeliest places were calculated, so a lower one may have been missed. Only the nearest neighbours are listed, so longer bonds may be left out.", "The remaining notes are on the crystal's structure and ground state.", "r²SCAN puts Cu's and Ag's filled d levels too high, so such a compound's gap is typically 0.6 to 1.1 eV too narrow, and can close."], "values": {"host_band_gap_eV": 1.32, "stable_charges": [1, -1], "transition_levels": [{"charges": "+1/-1", "above_valence_band_eV": 0.55, "below_conduction_band_eV": 0.76}], "formation_energy_with_fermi_level_at_valence_band_top_eV": {"+1": 1.09, "-1": 2.2}, "formation_energy_with_fermi_level_in_mid_gap_eV": 1.54, "growth_for_these_energies": {"favours_the_defect": "most", "chemical_potentials_from_elements_at_0_K_eV": {"H": -0.71}, "in_equilibrium_with": ["H₂ gas at 1000 K and 1 bar"]}}, "structure": {"cell": {"a": 8.017, "b": 10.604, "c": 6.829}, "sites": [["Cu", "4c", 0.209, 0.25, 0.0532], ["Cu", "8d", 0.1034, 0.0508, 0.2269], ["Sb", "4c", 0.2472, 0.25, 0.6165], ["Se", "4c", 0.0089, 0.25, 0.3555], ["Se", "8d", 0.1576, 0.0598, 0.8449]], "relaxed_in": "r²SCAN", "starting_structure": "a measured one from the Crystallography Open Database"}, "ground_state": {"method": "r²SCAN", "program": "our DFT code", "energy_above_hull_meV_per_atom": 31, "magnetic_order": "none"}, "notes_on_the_results": {"notes": ["Aligned by the mean electrostatic potential, HSE06's valence-band top lies 0.57 eV below r²SCAN's, and its conduction-band bottom 0.02 eV above r²SCAN's, whose gap is 0.73 eV with the supercell's settings. These values leave out spin–orbit coupling, which narrows the ground state's gap by 0.03 eV. Unless it is said below, a deep level stays put while those edges move, so its depth changes by that edge's shift.", "The level (+1/−1) takes more than one electron at once (negative U), and there the charge 0 lies 0.53 eV higher by a hydrogen-like estimate.", "At a charge of +1, it has 1 Se at 1.53 Å and 1 Cu at 1.83 Å. At a charge of −1, it has 1 Sb at 1.79 Å."]}, "run_times": {"this_property": ["Our DFT code, HSE06 single point with band energies (28 atoms, 36 k-points, bands at 4 k-points): 9.9 min on 32 vCPUs (AMD EPYC).", "Our DFT code, r²SCAN single point with band energies (28 atoms, 54 k-points, bands at 4 k-points): 16 s on 16 vCPUs (AMD EPYC).", "Our DFT code, r²SCAN DFPT Γ-point phonons, permittivity and Born charges with their ground state (28 atoms, 54 k-points, further k-points of its own for the field's response): 7.7 min on 16 vCPUs (AMD EPYC).", "pydefect, finite-size charge corrections, 13 runs: 2 to 3 s each on 4 vCPUs (Intel Xeon), summing to 33 s.", "Its runs, timed or not, include those on the perfect crystal, and any on an element, but not those behind its hull of competing phases."]}}